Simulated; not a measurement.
{"series": "Guests making the same hops into vacancies of amorphous Ni₅₅W₄₅, in which only the guest changes", "guest": "Ge", "host": "amorphous Ni₅₅W₄₅", "what": "One Ge atom on a site of Ni or W, hopping into a vacancy of that site's element beside it. A real glass needn't diffuse by vacancies, which can close up, above all when it's warm.", "method": "Plane-wave PAW DFT in our DFT code, in neutral cells at the host's own lattice, with a Gaussian smearing of 0.1 eV and no vibrational terms. r²SCAN relaxed the atoms to about 0.025 eV/Å, and ran climbing-image elastic bands to 0.06, at the one k-point (¼, ¼, ¼) and without the program's default test that a top has only one unstable direction. Its energies are single points with a search for lower electronic states, on a shifted 2×2×2 mesh, with a smooth cutoff centred on 510 eV, and are extrapolated to no smearing. PBEsol and RPBE have the same structures, scaled to the host's volume in that functional, with no relaxation or search of their own, so a very low barrier can come out negative. They start from r²SCAN's state, or for a foreign guest from V to Ni afresh, with a moment on it.", "search": "The learned potential PET-MAD-S 1.6 tried 24 random vacancies, each with up to three of its nearest like atoms. 18 stayed open at both ends of a hop with a barrier, and each took its easiest such hop. r²SCAN ran 12 of them for the host's own atom, and these are among those that it confirmed. So they aren't a fair sample of all its sites, and probably favour that atom over a guest. A guest starts from that atom's band. The potential also relaxed three bowed paths for it, and r²SCAN ran the lowest that went another way, if that was about as low. Other neighbours' hops, and the vacancy's way back round the guest, weren't tried.", "definitions": "The substitution energy is that of exchanging a host atom for the guest, with both elements as reservoirs. It and the binding count from any lower state to which the host relaxed once its atom was put back (host_settled_by_eV). A vacancy's formation energy is against its own element too. The binding is positive where the guest makes the vacancy cheaper to form. The barrier is the path's top over its start. The activation over the host's own atom is the guest's barrier, less that atom's on the same hop and less the binding. An element's reference is its crystal, relaxed in each functional: diamond-type Ge; face-centred cubic Ni (μB an atom: 0.7 in r²SCAN, 0.6 in PBEsol, 0.7 in RPBE); body-centred cubic W. A rate is (kT/h) exp(−barrier/kT), with that prefactor assumed, for a guest that is already at the start. It ignores the hop back, and so is no rate of diffusion. Neighbours lie within 0.45 Å of the sum of the two covalent radii. Charges and volumes are Bader's, and are null where the program warned of unstable basins at or beside the guest, and for Be, whose charges proved erratic. Moments are Hirshfeld's, and in a host that is otherwise no magnet a small one on the cell alone may be an artefact. atoms_near lists those within 3.6 Å of the guest, by their x, y and z from it in Å. band is at the one k-point, and gives each image's distance of the guest from its start in Å, and its energy in eV. Of the other bands, an unfinished one was usually stopped as too high, so its top is no saddle, and one to no well ends under 0.05 eV below its top. band's_warnings are the program's own codes. estimated_change_at_a_relaxed_volume_eV comes from the pressures and the bulk modulus, and isn't included in any value.", "lab_check": "This missed its check. In 14 cases in glasses of metals alone, changes between guests in the main method's mean activation over the host's own atom were set against those in measured activation energies of diffusion (Hahn et al., 1987; Dörner and Mehrer, 1991; Sharma et al., 1994; Faupel et al., 2003). They were off by a mean of 0.28 eV, or 99% of their measured size, and 3 of the 6 over 0.3 eV had the right sign. No barrier, binding, substitution energy or vacancy's energy was checked by itself.", "known_errors": "Sites differ, and one guest's barriers in one host scatter by a median 60% of their mean. A missed path leaves a barrier too high. Twice as many bowed paths from another seed moved 48 barriers by a mean of 0.000 eV (0.0% of their mean size). Going from the one k-point to the mesh moved 1309 barriers of voids and vacancies by a mean of 0.05 eV (5% of their mean size), and a 3×3×3 mesh then moved 16 voids' barriers by a mean of 0.02 eV (1% of their mean size). VASP's r²SCAN, on the same structures, differed from 23 barriers by a mean of 0.005 eV (0.5% of their mean size). The test of a top's order left 13 voids' barriers unchanged, 12 of them in metallic glasses. Three more, in trial cells of nitrides, gave no comparison, as the repeat found a lower start. No larger cell was tried.", "the_host": {"cells": "3 periodic cells with no surface, chosen from four or five for a low energy and no strong Bragg peak, though so small a cell can be partly ordered or demixed. Learned potentials quenched them from the melt (NEP89, under 1 GPa, at about 2 and 30 K/ps; PET-MAD-S 1.6 at about 60 K/ps). The learned PET-MAD-S 1.6 annealed each briefly and kept whichever of 520 or more local disturbances, swaps of unlike atoms among them, lowered it, and r²SCAN relaxed it to about zero stress. Such a glass can still settle further, and a deposited film can be more porous, less pure or crystalline.", "atoms_in_a_cell": {"Ni": 55, "W": 45}, "in_r²SCAN_without_spin": {"density_g_cm3": 14.75, "one_cell's_rough_bulk_modulus_GPa": 280, "states_at_the_Fermi_level_per_eV_and_atom": 0.85, "mean_Bader_charges_e": {"Ni": -0.38, "W": 0.46}}}, "over_the_hops": {"on_Ni_sites": {"substitution_energy_eV": {"count": 3, "mean": {"r²SCAN": -0.32, "PBEsol": -0.37, "RPBE": -0.21}, "r²SCAN's_range": [-0.38, -0.27], "r²SCAN's_standard_error": 0.03, "methods'_agreement_beyond_0.05_eV": {"on_each_member's_sign": {"agree": 3, "disagree": 0}, "on_each_pair's_order": {"agree": 1, "disagree": 0, "too_close_to_tell": 2}}}, "binding_to_the_vacancy_eV": {"count": 2, "mean": {"r²SCAN": 0.13, "PBEsol": 0.11, "RPBE": 0.11}, "r²SCAN's_range": [-0.04, 0.29], "r²SCAN's_standard_error": 0.17, "methods'_agreement_beyond_0.05_eV": {"on_each_member's_sign": {"agree": 1, "disagree": 0, "too_close_to_tell": 1}, "on_each_pair's_order": {"agree": 1, "disagree": 0}}}, "barrier_eV": {"count": 2, "mean": {"r²SCAN": 0.98, "PBEsol": 0.92, "RPBE": 0.85}, "r²SCAN's_range": [0.52, 1.45], "r²SCAN's_standard_error": 0.46, "methods'_agreement_beyond_0.05_eV": {"on_each_member's_sign": {"agree": 2, "disagree": 0}, "on_each_pair's_order": {"agree": 1, "disagree": 0}}}, "activation_over_the_host's_own_atom_eV": {"count": 2, "mean": {"r²SCAN": -0.23, "PBEsol": -0.27, "RPBE": -0.26}, "r²SCAN's_range": [-0.38, -0.07], "r²SCAN's_standard_error": 0.15, "methods'_agreement_beyond_0.05_eV": {"on_each_member's_sign": {"agree": 2, "disagree": 0}, "on_each_pair's_order": {"agree": 1, "disagree": 0}}}}, "on_W_sites": {"substitution_energy_eV": {"count": 1, "mean": {"r²SCAN": -0.09, "PBEsol": -0.28, "RPBE": -0.05}, "methods'_agreement_beyond_0.05_eV": {"on_each_member's_sign": {"agree": 0, "disagree": 0, "too_close_to_tell": 1}}}, "binding_to_the_vacancy_eV": null, "barrier_eV": {"count": 1, "mean": {"r²SCAN": 0.1, "PBEsol": 0.12, "RPBE": 0.08}, "methods'_agreement_beyond_0.05_eV": {"on_each_member's_sign": {"agree": 1, "disagree": 0}}}, "activation_over_the_host's_own_atom_eV": null}}, "hops": [{"hop": 1, "cell": 2, "between_sites_of": "Ni", "barrier_eV": {"r²SCAN": 0.52, "PBEsol": 0.39, "RPBE": 0.4}, "end_over_start_eV": {"r²SCAN": 0.28, "PBEsol": 0.16, "RPBE": 0.15}, "substitution_energy_eV": {"r²SCAN": -0.38, "PBEsol": -0.41, "RPBE": -0.24}, "binding_to_the_vacancy_eV": {"r²SCAN": 0.29, "PBEsol": 0.28, "RPBE": 0.29}, "activation_over_the_host's_own_atom_eV": {"r²SCAN": -0.07, "PBEsol": -0.13, "RPBE": -0.12}, "barrier_of_the_host's_own_atom_eV": {"r²SCAN": 0.3, "PBEsol": 0.24, "RPBE": 0.23}, "vacancy's_formation_energy_with_no_guest_eV": {"r²SCAN": 2.0, "PBEsol": 2.16, "RPBE": 1.98}, "log10_of_the_hop's_rate_per_s": {"100 °C": {"r²SCAN": 5.9, "PBEsol": 7.6, "RPBE": 7.5, "spread": 1.7}, "400 °C": {"r²SCAN": 9.3, "PBEsol": 10.2, "RPBE": 10.1, "spread": 0.9}}, "in_r²SCAN": {"with_no_vacancy": {"distance_from_the_site_Å": 0.1, "neighbours": {"Ni": {"count": 4, "shortest_Å": 2.32, "mean_Å": 2.4}, "W": {"count": 6, "shortest_Å": 2.56, "mean_Å": 2.69}}, "charge_e": -0.36, "volume_Å³": 13.5, "moment_μB": 0.0}, "at_the_start": {"neighbours": {"Ni": {"count": 3, "shortest_Å": 2.29, "mean_Å": 2.37}, "W": {"count": 7, "shortest_Å": 2.56, "mean_Å": 2.77}}, "charge_e": -0.35, "volume_Å³": 14.7, "moment_μB": 0.0, "atoms_near": "Ni -2.21 -0.60 0.11; Ni 1.08 -2.08 0.52; Ni 1.60 -0.99 -1.50; W 2.12 0.26 1.42; W 0.70 2.46 0.53; W -1.54 1.64 -1.35; W -0.88 -1.51 -2.01; W -1.76 1.53 1.66; W 0.80 1.24 -2.57; Ni 2.73 1.19 -0.83; W -1.18 -2.87 0.44; Ni 0.44 1.31 3.00"}, "at_the_top": {"neighbours": {"Ni": {"count": 3, "shortest_Å": 2.27, "mean_Å": 2.36}, "W": {"count": 7, "shortest_Å": 2.59, "mean_Å": 2.93}}, "charge_e": -0.13, "volume_Å³": 15.1, "moment_μB": 0.0, "atoms_near": "Ni -1.94 -0.10 -1.18; Ni 1.33 -1.74 -0.94; Ni 0.69 1.62 1.69; W 2.49 0.73 0.09; W -1.62 2.09 0.46; W -1.01 -2.49 -0.85; Ni 1.63 -0.07 -2.51; W 0.92 2.76 -0.82; W 0.14 -0.83 2.96; W -2.91 -0.16 1.07; W 2.52 -1.56 1.24; Ni -1.43 1.14 2.76; W -0.64 -1.00 -3.21; Ni -1.74 -2.29 1.85; W -1.15 1.99 -2.59"}, "moving_most_across_the_top": "the guest", "at_the_end": {"neighbours": {"Ni": {"count": 5, "shortest_Å": 2.41, "mean_Å": 2.54}, "W": {"count": 7, "shortest_Å": 2.63, "mean_Å": 2.87}}, "charge_e": -0.16, "volume_Å³": 14.7, "moment_μB": 0.0}, "jump_Å": 2.14, "neighbours_left_behind": 5, "other_atoms_that_moved_over_1_Å": [], "band": [[0.0, 0.0], [0.2, 0.07], [0.5, 0.23], [0.9, 0.4], [1.4, 0.51], [1.7, 0.45], [2.0, 0.34], [2.1, 0.29]], "moved_with_spin": false, "rise_in_the_cell's_pressure_from_start_to_top_GPa": -0.28, "estimated_change_at_a_relaxed_volume_eV": {"barrier": 0.0}}}, {"hop": 2, "cell": 2, "between_sites_of": "W", "no_binding": "The guest's places with and without the vacancy are 1.2 Å apart, so the difference between two sites might count as binding.", "doubts": ["Some of these results are doubtful; see the notes after them."], "barrier_eV": {"r²SCAN": 0.1, "PBEsol": 0.12, "RPBE": 0.08}, "end_over_start_eV": {"r²SCAN": 0.05, "PBEsol": 0.09, "RPBE": 0.05}, "substitution_energy_eV": {"r²SCAN": -0.09, "PBEsol": -0.28, "RPBE": -0.05}, "barrier_of_the_host's_own_atom_eV": {"r²SCAN": 0.96, "PBEsol": 0.93, "RPBE": 0.91}, "vacancy's_formation_energy_with_no_guest_eV": {"r²SCAN": 1.84, "PBEsol": 1.93, "RPBE": 1.64}, "log10_of_the_hop's_rate_per_s": {"100 °C": {"r²SCAN": 11.5, "PBEsol": 11.3, "RPBE": 11.9, "spread": 0.6}, "400 °C": {"r²SCAN": 12.4, "PBEsol": 12.2, "RPBE": 12.6, "spread": 0.4}}, "in_r²SCAN": {"with_no_vacancy": {"distance_from_the_site_Å": 0.4, "neighbours": {"Ni": {"count": 3, "shortest_Å": 2.37, "mean_Å": 2.41}, "W": {"count": 8, "shortest_Å": 2.64, "mean_Å": 2.81}}, "charge_e": -0.24, "volume_Å³": 14.2, "moment_μB": 0.0}, "at_the_start": {"neighbours": {"Ni": {"count": 4, "shortest_Å": 2.38, "mean_Å": 2.52}, "W": {"count": 5, "shortest_Å": 2.65, "mean_Å": 2.76}}, "charge_e": -0.16, "volume_Å³": 15.9, "moment_μB": 0.0, "atoms_near": "Ni 1.25 0.95 -1.79; Ni -0.99 -2.29 -0.07; Ni 1.06 2.35 0.27; Ni -1.05 0.48 -2.36; W -1.75 -0.50 1.93; W 0.68 0.61 2.52; W 2.68 0.33 0.39; W -2.64 -0.41 -0.55; W 0.78 -2.14 -1.94; W -0.02 -2.39 2.52; Ni 2.22 -1.75 2.08; Ni -1.78 -1.94 -2.45"}, "at_the_top": {"neighbours": {"Ni": {"count": 3, "shortest_Å": 2.31, "mean_Å": 2.41}, "W": {"count": 5, "shortest_Å": 2.64, "mean_Å": 2.84}}, "charge_e": -0.06, "volume_Å³": 15.6, "moment_μB": 0.0, "atoms_near": "Ni 1.64 1.61 0.27; Ni 1.71 0.10 -1.73; Ni -0.60 -0.34 -2.40; W -2.24 -1.27 -0.57; W -1.30 -1.30 1.90; W 1.18 -0.20 2.43; Ni -2.36 1.07 -1.29; W 0.10 2.10 -2.14; Ni -2.75 0.77 1.10; Ni -1.28 2.81 0.00; Ni -0.53 -3.07 -0.12; W 3.14 -0.47 0.43; Ni -1.09 1.01 2.89; Ni 0.34 2.81 1.89"}, "moving_most_across_the_top": "the guest", "at_the_end": {"neighbours": {"Ni": {"count": 6, "shortest_Å": 2.3, "mean_Å": 2.59}, "W": {"count": 4, "shortest_Å": 2.67, "mean_Å": 2.74}}, "charge_e": -0.09, "volume_Å³": 15.2, "moment_μB": 0.0}, "jump_Å": 1.43, "neighbours_left_behind": 3, "other_atoms_that_moved_over_1_Å": [], "band": [[0.0, 0.0], [0.2, 0.01], [0.5, 0.05], [0.8, 0.09], [0.9, 0.09], [1.0, 0.09], [1.4, 0.06]], "moved_with_spin": false, "rise_in_the_cell's_pressure_from_start_to_top_GPa": 0.17, "estimated_change_at_a_relaxed_volume_eV": {"barrier": 0.01}}, "notes_on_the_results": {"doubts": ["The end lies under 0.05 eV below the top, on the band or in the single points, so the guest may fall straight back."]}}, {"hop": 3, "cell": 3, "between_sites_of": "Ni", "barrier_eV": {"r²SCAN": 1.45, "PBEsol": 1.45, "RPBE": 1.29}, "end_over_start_eV": {"r²SCAN": 1.36, "PBEsol": 1.47, "RPBE": 1.32}, "substitution_energy_eV": {"r²SCAN": -0.33, "PBEsol": -0.39, "RPBE": -0.22}, "binding_to_the_vacancy_eV": {"r²SCAN": -0.04, "PBEsol": -0.05, "RPBE": -0.07}, "activation_over_the_host's_own_atom_eV": {"r²SCAN": -0.38, "PBEsol": -0.42, "RPBE": -0.4}, "barrier_of_the_host's_own_atom_eV": {"r²SCAN": 1.86, "PBEsol": 1.93, "RPBE": 1.76}, "vacancy's_formation_energy_with_no_guest_eV": {"r²SCAN": 0.44, "PBEsol": 0.55, "RPBE": 0.38}, "log10_of_the_hop's_rate_per_s": {"100 °C": {"r²SCAN": -6.6, "PBEsol": -6.7, "RPBE": -4.6, "spread": 2.1}, "400 °C": {"r²SCAN": 2.3, "PBEsol": 2.3, "RPBE": 3.5, "spread": 1.2}}, "host_settled_by_eV": {"r²SCAN": 0.02}, "in_r²SCAN": {"with_no_vacancy": {"distance_from_the_site_Å": 0.1, "neighbours": {"Ni": {"count": 6, "shortest_Å": 2.37, "mean_Å": 2.5}, "W": {"count": 6, "shortest_Å": 2.69, "mean_Å": 2.84}}, "charge_e": -0.15, "volume_Å³": 13.8, "moment_μB": 0.0}, "at_the_start": {"neighbours": {"Ni": {"count": 4, "shortest_Å": 2.4, "mean_Å": 2.48}, "W": {"count": 7, "shortest_Å": 2.56, "mean_Å": 2.77}}, "charge_e": -0.33, "volume_Å³": 14.4, "moment_μB": 0.0, "atoms_near": "Ni -1.85 0.92 -1.21; Ni 1.21 -1.49 -1.48; Ni 0.29 0.70 -2.42; W 1.69 1.08 1.58; Ni 2.35 0.51 -0.87; W -2.26 -1.34 0.36; W 0.69 -2.50 0.77; W 0.75 2.55 -0.99; W -2.25 0.98 1.47; W -0.32 -1.01 2.66; W -1.22 -1.67 -2.05; Ni -0.55 2.95 1.01; Ni -0.41 1.52 2.98"}, "at_the_top": {"neighbours": {"Ni": {"count": 4, "shortest_Å": 2.3, "mean_Å": 2.55}, "W": {"count": 3, "shortest_Å": 2.46, "mean_Å": 2.52}}, "charge_e": -0.17, "volume_Å³": 15.4, "moment_μB": 0.0, "atoms_near": "Ni 1.24 0.94 -1.69; W 0.61 2.15 1.04; W -0.55 -2.41 -0.14; Ni -0.03 -1.10 -2.26; Ni 2.07 -1.40 -0.23; W -1.63 -0.78 1.88; Ni 0.45 0.38 2.82; Ni -1.56 1.79 2.08; Ni 2.61 0.29 1.89; W 1.48 -1.97 2.18; W -3.19 -1.03 -0.59; W 3.36 0.80 -0.37; Ni -0.77 1.07 -3.22; W -0.32 2.98 -1.87; W -3.29 1.25 0.54"}, "moving_most_across_the_top": "the guest", "at_the_end": {"neighbours": {"Ni": {"count": 5, "shortest_Å": 2.35, "mean_Å": 2.55}, "W": {"count": 5, "shortest_Å": 2.46, "mean_Å": 2.69}}, "charge_e": -0.29, "volume_Å³": 15.1, "moment_μB": 0.0}, "jump_Å": 2.13, "neighbours_left_behind": 6, "other_atoms_that_moved_over_1_Å": [], "band": [[0.0, 0.0], [0.0, 0.08], [0.1, 0.2], [0.4, 0.46], [0.9, 1.23], [1.4, 1.5], [1.8, 1.45], [2.1, 1.38]], "moved_with_spin": false, "rise_in_the_cell's_pressure_from_start_to_top_GPa": 1.06, "estimated_change_at_a_relaxed_volume_eV": {"barrier": 0.01}}}, {"hop": 4, "cell": 3, "between_sites_of": "Ni", "no_barrier": "From both sites the guest relaxed to within 1 Å of one place, so it makes no hop between them.", "no_binding": "The guest's places with and without the vacancy are 1.9 Å apart, so the difference between two sites would count as binding.", "doubts": ["At the start, the guest lies over 1 Å from its place in the hop of the host's own atom."], "substitution_energy_eV": {"r²SCAN": -0.27, "PBEsol": -0.32, "RPBE": -0.17}, "barrier_of_the_host's_own_atom_eV": {"r²SCAN": 0.22, "PBEsol": 0.19, "RPBE": 0.18}, "vacancy's_formation_energy_with_no_guest_eV": {"r²SCAN": 1.72, "PBEsol": 1.87, "RPBE": 1.65}, "host_settled_by_eV": {"r²SCAN": 0.02}, "in_r²SCAN": {"with_no_vacancy": {"distance_from_the_site_Å": 0.2, "neighbours": {"Ni": {"count": 7, "shortest_Å": 2.27, "mean_Å": 2.54}, "W": {"count": 4, "shortest_Å": 2.53, "mean_Å": 2.59}}, "charge_e": -0.31, "volume_Å³": 13.3, "moment_μB": 0.0}, "at_the_start": {"neighbours": {"Ni": {"count": 4, "shortest_Å": 2.27, "mean_Å": 2.46}, "W": {"count": 6, "shortest_Å": 2.64, "mean_Å": 2.72}}, "charge_e": -0.32, "volume_Å³": 14.4, "moment_μB": 0.0, "atoms_near": "Ni -1.15 1.93 0.33; Ni 0.21 -2.15 0.93; Ni -0.43 -1.92 -1.39; W 2.29 -1.24 -0.43; W -1.20 -0.13 2.37; W -1.78 0.26 -2.03; W 1.01 -0.16 -2.53; W 1.45 2.23 -0.63; Ni 1.66 -0.80 2.13; W 0.89 1.72 2.08; W -2.10 -2.49 0.68; Ni 3.06 0.86 1.19; Ni -3.36 1.14 -0.19"}}}], "run_times": ["r²SCAN relaxations and elastic bands in our DFT code, for a hop into a vacancy, 4 runs (99 atoms): 25 to 39 s each on one H200.", "searches for lower electronic states, and single points in r²SCAN, PBEsol and RPBE, in our DFT code, 6 runs (99 to 100 atoms): 46 to 142 s each on one H200.", "a search for paths on the learned potential PET-MAD-S 1.6, 4 runs (99 atoms): 378 to 654 s each on 4 vCPUs (AMD EPYC).", "r²SCAN relaxations and elastic bands in our DFT code, for a hop into a vacancy, 4 runs (99 atoms): 15 to 40 s each on one H100.", "searches for lower electronic states, and single points in r²SCAN, PBEsol and RPBE, in our DFT code, 11 runs (99 to 100 atoms): 38 to 126 s each on one H100.", "r²SCAN relaxations in our DFT code, of a guest on the host's site, 4 runs (100 atoms): 174 to 296 s each on 8 vCPUs (AMD EPYC 9755).", "r²SCAN relaxation of an element's crystal in our DFT code, 3 runs (1 to 2 atoms): 7 to 9 s each on 8 vCPUs (AMD EPYC).", "PBEsol relaxation of an element's crystal in our DFT code, 3 runs (1 to 2 atoms): 6 to 7 s each on 8 vCPUs (AMD EPYC).", "RPBE relaxation of an element's crystal in our DFT code, 3 runs (1 to 2 atoms): 7 to 8 s each on 8 vCPUs (AMD EPYC)."]}